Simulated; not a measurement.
{"formula": "ZrTi2NiPd3As4", "space_group": "Pm", "property": "relaxed structure and formation energy", "method": {"name": "r²SCAN", "program": "dft", "known_error": "On compounds other than oxides and halides in our tests, it missed measured formation enthalpies by 0.06 eV per atom and volumes by 1.6% on average. Its competing phases and elements may have used any of our builds. Put on one zero, their energies agreed within 0.13 meV per atom in nine of ten, but about one magnetic run in fifty ended in another state."}, "notes": ["A learned potential took the relaxation's first steps, and DFT finished it. No distortion of lower symmetry was looked for, except any that an order of spins or orbitals brings, so the crystal may be unstable against one.", "The hull is built from a list of measured and predicted phases of these elements, in the same method. Most of those were relaxed by a learned potential and then loosely by DFT, which in a few left the potential's cell as it was.", "In our tests the cohesive energies of 22 transition metals missed by 0.4 eV per atom on average, and a compound carries its elements' errors in proportion.", "The states at the Fermi level are averaged over about 0.1 eV.", "A label such as Ti1 counts that element's sites, in the structure's order.", "The formation energy is relative to ω-Zr (lower in r²SCAN than its usual form), ω-Ti (lower in r²SCAN than its usual form), ferromagnetic fcc Ni, fcc Pd (ferromagnetic in r²SCAN, unlike the real metal; the moments lower that metal by about 10 meV per Pd atom) and black As (not its usual form).", "Our list of phases has no other structure of this formula, so none was compared."], "values": {"formation_energy_eV_per_atom": -0.784, "energy_above_hull_meV_per_atom": 30, "cohesive_energy_eV_per_atom": 4.74, "band_gap_eV": 0.0, "states_at_fermi_level_per_eV_per_atom": 0.15, "unenhanced_sommerfeld_coefficient_mJ_per_K2_per_mol_of_atoms": 0.34, "density_g_per_cm3": 7.8, "volume_Å3_per_atom": 16.72, "magnetic_order": "none", "dimensions_of_bonding": 3, "is_polar": true, "nearest_neighbours_Å": {"Ni–As": 2.42, "Pd–As": 2.43, "Ti–As": 2.49, "Zr–As": 2.7}, "neighbours": {"Zr": "5 As (2 at 2.70, 1 at 2.75 and 2 at 2.83 Å), 4 Pd (1 at 2.84, 2 at 2.96 and 1 at 3.19 Å), 2 Ni at 2.93 Å and 4 Ti (2 at 3.37 and 2 at 3.46 Å) [1 more As at 3.73 Å]", "Ti1": "5 As (1 at 2.49, 2 at 2.62 and 2 at 2.69 Å), 4 Pd (2 at 2.96, 1 at 3.05 and 1 at 3.25 Å), 2 Ni at 2.98 Å and 2 Zr at 3.37 Å", "Ti2": "5 As (2 at 2.66, 2 at 2.83 and 1 at 2.84 Å), 1 Ni at 2.80 Å, 5 Pd (2 at 2.88, 2 at 2.89 and 1 at 3.15 Å) and 2 Zr at 3.46 Å", "Ni": "4 As (3 at 2.42 and 1 at 2.67 Å), 2 Pd at 2.67 Å, 3 Ti (1 at 2.80 and 2 at 2.98 Å) and 2 Zr at 2.93 Å [NiAs₄ tetrahedron, uneven bonds, angles 99 to 116°]", "Pd1": "4 As (1 at 2.43, 2 at 2.49 and 1 at 2.56 Å), 2 Ni at 2.67 Å, 1 Zr at 2.84 Å and 3 Ti (2 at 2.88 and 1 at 3.25 Å) [PdAs₄ tetrahedron, angles 99 to 117°]", "Pd2": "4 As (1 at 2.45, 2 at 2.56 and 1 at 2.67 Å), 2 Pd at 2.88 Å, 3 Ti (2 at 2.89 and 1 at 3.05 Å) and 1 Zr at 3.19 Å", "Pd3": "4 As (2 at 2.48, 1 at 2.53 and 1 at 2.60 Å), 2 Pd at 2.88 Å, 2 Zr at 2.96 Å and 3 Ti (2 at 2.96 and 1 at 3.15 Å) [PdAs₄ tetrahedron, angles 89 to 120°]", "As1": "4 Pd (1 at 2.43, 2 at 2.48 and 1 at 2.67 Å), 2 Ti at 2.66 Å and 1 Zr at 2.75 Å", "As2": "2 Ni at 2.42 Å, 2 Pd at 2.45 and 2.56 Å and 3 Ti (1 at 2.49 and 2 at 2.83 Å)", "As3": "3 Pd (2 at 2.49 and 1 at 2.53 Å), 2 Ti at 2.62 Å, 1 Ni at 2.67 Å and 2 Zr at 2.83 Å", "As4": "1 Ni at 2.42 Å, 3 Pd (2 at 2.56 and 1 at 2.60 Å), 3 Ti (2 at 2.69 and 1 at 2.84 Å) and 2 Zr at 2.70 Å"}, "shortest_distances_of_other_pairs_Å": {"Zr–Zr": 3.79, "Ti–Ti": 3.79, "Ni–Ni": 3.79}, "lowest_mixture_of_other_formulas": [{"formula": "Ti3Ni2Pd2As4", "space_group": "Pm", "share_of_atoms": 0.5, "formation_energy_eV_per_atom": -0.757, "structure_is_from": "OQMD"}, {"formula": "Zr3Pd4As4", "space_group": "Pm", "share_of_atoms": 0.315, "formation_energy_eV_per_atom": -0.934, "structure_is_from": "OQMD"}, {"formula": "TiAs", "space_group": "P6_3/mmc", "share_of_atoms": 0.091, "formation_energy_eV_per_atom": -1.06, "structure_is_from": "the Materials Project"}, {"formula": "Pd5As2", "space_group": "P6_3", "share_of_atoms": 0.059, "formation_energy_eV_per_atom": -0.376, "structure_is_by_analogy": true}, {"formula": "ZrPd5As", "space_group": "P4/mmm", "share_of_atoms": 0.035, "formation_energy_eV_per_atom": -0.662, "structure_is_from": "Alexandria"}], "energy_above_that_mixture_meV_per_atom": 30}, "structure": {"cell": {"a": 6.453, "b": 3.792, "c": 7.517, "beta": 90.55}, "sites": [["Zr", "1a", 0, 0, 0], ["Ti", "1a", 0.5009, 0, 0.1287], ["Ti", "1b", 0.9201, 0.5, 0.62], ["Ni", "1b", 0.8263, 0.5, 0.255], ["Pd", "1a", 0.0866, 0, 0.3712], ["Pd", "1a", 0.6108, 0, 0.7352], ["Pd", "1b", 0.3159, 0.5, 0.8696], ["As", "1a", 0.2017, 0, 0.6795], ["As", "1a", 0.6939, 0, 0.4177], ["As", "1b", 0.2338, 0.5, 0.1976], ["As", "1b", 0.7083, 0.5, 0.9488]], "relaxed_in": "r²SCAN", "before_relaxation": {"source": "a calculated one from the Open Quantum Materials Database", "space_group": "Pm", "cell": {"a": 6.448, "b": 3.831, "c": 7.566, "beta": 90.51}, "sites": [["Zr", "1a", 0, 0, 0], ["Ti", "1a", 0.5002, 0, 0.1285], ["Ti", "1b", 0.9206, 0.5, 0.6234], ["Ni", "1b", 0.8227, 0.5, 0.2571], ["Pd", "1a", 0.0877, 0, 0.3724], ["Pd", "1a", 0.6114, 0, 0.7375], ["Pd", "1b", 0.3153, 0.5, 0.8693], ["As", "1a", 0.2044, 0, 0.6793], ["As", "1a", 0.6906, 0, 0.4196], ["As", "1b", 0.2346, 0.5, 0.1993], ["As", "1b", 0.7078, 0.5, 0.9499]]}}, "notes_on_the_results": {"notes": ["Through its 5 As, Zr shares edges with 2 Zr, 4 Ti, 2 Ni and 4 Pd, and corners with 4 Ti and 8 Pd. Through its 5 As, Ti1 shares edges with 2 Zr, 2 Ti, 2 Ni and 4 Pd, and corners with 4 Zr, 4 Ti (Ti–As–Ti 133 to 136°), 2 Ni and 6 Pd. Through its 5 As, Ti2 shares edges with 2 Zr, 2 Ti, 1 Ni and 5 Pd, and corners with 4 Ti (Ti–As–Ti 133 to 136°), 3 Ni and 5 Pd. Through its 4 As, Ni shares edges with 2 Zr, 3 Ti and 2 Pd, and corners with 5 Ti, 2 Ni (Ni–As–Ni 103°) and 6 Pd. Through its 4 As, Pd1 shares edges with 1 Zr, 3 Ti and 2 Ni, and corners with 3 Zr, 3 Ti and 8 Pd (Pd–As–Pd 99 to 130°). Through its 4 As, Pd2 shares edges with 1 Zr, 3 Ti and 2 Pd, and corners with 3 Zr, 5 Ti, 4 Ni and 4 Pd (Pd–As–Pd 96 to 116°). Through its 4 As, Pd3 shares edges with 2 Zr, 3 Ti and 2 Pd, and corners with 2 Zr, 3 Ti, 2 Ni and 6 Pd (Pd–As–Pd 100 to 130°).", "No lower state came from starting with parallel spins.", "It has no gap, as the valence and conduction bands overlap, by at least 0.28 eV."]}, "run_times": {"relaxation_and_ground_state": ["The learned potential PET-OMat, first guess at the structure, which DFT may not use (11 atoms): 10 s on 4 vCPUs (AMD EPYC).", "r²SCAN single point, 2 runs (11 atoms): 23 s (168 k-points, light settings) and 38 s (54 k-points, spin-polarised) on 4 vCPUs (AMD EPYC).", "r²SCAN single point, 3 runs (11 atoms): from 13 s (168 k-points, spin-polarised, light settings) to 18 s (480 k-points) on 16 vCPUs (AMD EPYC), summing to 45 s.", "r²SCAN relaxation (11 atoms, 210 k-points, 6 steps): 22 s on 16 vCPUs (AMD EPYC).", "r²SCAN single point with band energies, 3 runs (11 atoms, 240 k-points): from 15 s (bands at 25 k-points) to 73 s (bands at 1,108 k-points) on 16 vCPUs (AMD EPYC), summing to 1.9 min.", "Together these used 53 vCPU-minutes."]}}